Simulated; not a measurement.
{"formula": "CsK2CeI6", "space_group": "R3", "property": "relaxed structure and formation energy", "method": {"name": "r²SCAN+U (U = 1 eV on Ce)", "program": "dft", "known_error": "On oxides and halides of Ce and uranium in our tests, it missed measured formation enthalpies by 0.04 eV per atom on average."}, "notes": ["A learned potential took the relaxation's first steps, and DFT finished it. No distortion of lower symmetry was looked for, except any that an order of spins or orbitals brings, so the crystal may be unstable against one.", "The values with spin–orbit coupling rest on a further run, with no atom moved and the spins started along c. All the others leave it out.", "The hull is built from a list of measured and predicted phases of these elements, in the same method. Most of those were relaxed by a learned potential and then loosely by DFT, which in a few left the potential's cell as it was.", "The energies of the metals with a U, and of O₂, F₂ and Cl₂, each have a shift that is fitted to measured formation enthalpies.", "A label such as K1 counts that element's sites, in the structure's order.", "The formation energy is relative to bcc Cs, bcc K, Ce's fitted energy and solid I₂.", "Our list of phases has no other structure of this formula, so none was compared.", "The electrons with a U may settle in several states, and this is the lowest that a search found in this cell. The moment on Ce is the spin alone, without the orbital moment, which opposes the spin and is usually larger.", "The formation energy isn't corrected for spin–orbit coupling.", "In our tests on UO₂, CeO₂ and CeF₃, the gap in r²SCAN+U was about 1 to 3 eV too narrow (against the measured gaps in Chen and Kaltsoyannis, J. Phys. Chem. C 126, 11426, 2022; Lukens et al., Chemical Science, 2023; and Itoh et al., Journal of Luminescence, 2009).", "r²SCAN+U can choose the wrong magnetic order, or give one to a crystal that really has none."], "caution": "Some of these results are doubtful; see the notes after them.", "structure": {"cell": {"a": 8.843, "c": 23.456}, "sites": [["Cs", "3a", 0, 0, 0], ["K", "3a", 0, 0, 0.1974], ["K", "3a", 0, 0, 0.7161], ["Ce", "3a", 0, 0, 0.5186], ["I", "9b", 0.0432, 0.3556, 0.1117], ["I", "9b", 0.0755, 0.7037, 0.2705]], "relaxed_in": "r²SCAN+U (U = 1 eV on Ce)", "before_relaxation": {"source": "a calculated one from the Alexandria database", "space_group": "R3", "cell": {"a": 8.913, "c": 23.805}, "sites": [["Cs", "3a", 0, 0, 0], ["K", "3a", 0, 0, 0.1972], ["K", "3a", 0, 0, 0.7131], ["Ce", "3a", 0, 0, 0.5159], ["I", "9b", 0.0442, 0.3572, 0.1107], ["I", "9b", 0.072, 0.6946, 0.2664]]}}, "values": {"formation_energy_eV_per_atom": -1.725, "energy_above_hull_meV_per_atom": 34, "band_gap_eV": 2.11, "gap_is_direct": true, "least_direct_gap_eV": 2.11, "density_g_per_cm3": 3.49, "volume_Å3_per_atom": 52.94, "magnetic_order": "ferromagnetic", "kind_of_order_is_decided_in_this_method": false, "net_moment_μB_per_formula_unit": 1.0, "band_gap_with_spin_orbit_eV": 2.04, "dimensions_of_bonding": 3, "is_polar": true, "nearest_neighbours_Å": {"Ce–I": 3.17, "K–I": 3.46, "Cs–I": 3.76}, "neighbours": {"Cs": "6 I (3 at 3.76 and 3 at 3.96 Å) [CsI₆ octahedron, angles 81 to 106°]", "K1": "6 I (3 at 3.46 and 3 at 3.59 Å) [KI₆ octahedron, angles 75 to 98°]", "K2": "6 I (3 at 3.55 and 3 at 3.60 Å) [KI₆ octahedron, angles 72 to 104°]", "Ce": "6 I at 3.17 Å [CeI₆ octahedron, angles 84 to 97°]", "I1": "1 Ce at 3.17 Å, 2 K at 3.55 and 3.59 Å and 1 Cs at 3.96 Å", "I2": "1 Ce at 3.17 Å, 2 K at 3.46 and 3.60 Å and 1 Cs at 3.76 Å"}, "lowest_mixture_of_other_formulas": [{"formula": "K2CeI5", "space_group": "Pnma", "share_of_atoms": 0.533, "formation_energy_eV_per_atom": -1.741, "structure_is_from": "the Materials Project"}, {"formula": "Cs3CeI6", "space_group": "P4_2/m", "share_of_atoms": 0.333, "formation_energy_eV_per_atom": -1.807, "structure_is_by_analogy": true}, {"formula": "KI", "space_group": "Fm-3m", "share_of_atoms": 0.133, "formation_energy_eV_per_atom": -1.71, "structure_is_from": "the Materials Project"}], "energy_above_that_mixture_meV_per_atom": 34}, "notes_on_the_results": {"notes": ["The magnetic order is undecided, since the lowest states are too close to rank with confidence. The spins lie 8.8 Å or more apart and hardly couple, so they would be paramagnetic at all but the lowest temperatures.", "Occupations of the f shells' natural orbitals, out of 1 for each spin, with U = 1 eV on Ce: Ce, majority 1.00, 0.04 × 2, 0.03, 0.01 × 3 and minority 0.02 × 3, 0.01 × 3, 0.00.", "The band gap is direct, at the zone-boundary point k = (0, 0, 1.5). Both edges of the gap belong to the majority spin. The valence bands are as high at the zone-boundary point k = (0.5, 0, 0.5), to within 0.01 eV. Here k is in the reciprocal axes of the conventional cell."]}, "run_times": {"relaxation_and_ground_state": ["The learned potential PET-MAD, first guess at the structure, which DFT may not use (10 atoms): 12 s on 4 vCPUs (Intel Xeon).", "r²SCAN+U single point, 7 runs (10 atoms): from 33 s (16 k-points, spin-polarised, light settings) to 76 s (25 k-points, spin-polarised) on 4 vCPUs (Intel Xeon), summing to 5.8 min.", "r²SCAN+U single point, 3 runs (20 atoms, 16 k-points, spin-polarised, light settings): 26 to 53 s each on 16 vCPUs (Intel Xeon), summing to 2.1 min.", "r²SCAN+U search for the lowest filling of the orbitals, 2 runs (10 atoms, 9 k-points, spin-polarised, light settings): 33 s to 1.8 min each on 4 vCPUs (Intel Xeon).", "r²SCAN+U relaxation, 3 runs (spin-polarised): from 1.9 min (10 atoms, 25 k-points, 9 steps) to 2.7 min (20 atoms, 49 k-points, 2 steps) on 16 vCPUs (Intel Xeon), summing to 7.0 min.", "r²SCAN+U single point with band energies, 2 runs (10 atoms, 98 k-points, spin-polarised): 51 s (bands at 37 k-points) and 73 s (bands at 25 k-points) on 16 vCPUs.", "r²SCAN+U single point with band energies (10 atoms, 16 k-points, bands at 14 k-points, spin-polarised): 65 s on 4 vCPUs (Intel Xeon).", "r²SCAN+U+SOC single point with band energies (10 atoms, 16 k-points, bands at 14 k-points): 2.6 min on 16 vCPUs (Intel Xeon).", "Together these used 4.3 vCPU-hours."]}}